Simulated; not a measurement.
{"formula": "Ba2Ag4Sb3As", "space_group": "P-4m2", "property": "Mössbauer parameters", "of": {"nucleus": "121Sb"}, "method": {"name": "r²SCAN+rVV10", "program": "dft", "known_error": "In our tests its isomer shifts missed 16 measured ones by 0.5 mm/s on average, and its quadrupole couplings missed 83 measured ones of various elements, three of them Sb's, by 10% in the median."}, "notes": ["The parameters are for atoms at rest. Velocities are for the γ ray of 37.13 keV. The coupling is eQVzz, for the ground level's tabulated quadrupole moment Q of −543 mb (Stone, IAEA, INDC(NDS)-0833, 2021). A site's number counts its element's sites in the structure's order.", "The isomer shift is against InSb, from the density at the nucleus by a straight line that is fitted to the measured shifts of 16 sites. In our tests that line put InSb itself at +0.47 mm/s, and not at zero. How well it ranks similar crystals hasn't been tested.", "Spin–orbit coupling is left out, which can move the gradients at and beside Sb. In our tests it moved some heavy elements' by next to nothing, and Bi's in Bi₂Se₃ by over half."], "caution": "Some of these results are doubtful; see the notes after them.", "values": {"sites": {"Sb1": {"isomer_shift_mm_per_s": -1.23, "quadrupole_coupling_mm_per_s": 13.37, "Vzz_1e21_V_per_m2": -30.5, "asymmetry": 0, "Vzz_axis": "along c"}, "Sb2": {"isomer_shift_mm_per_s": 1.01, "quadrupole_coupling_mm_per_s": -1.39, "Vzz_1e21_V_per_m2": 3.18, "asymmetry": 0.63, "Vzz_axis": "along c (towards a neighbouring Ag)"}}, "mean_isomer_shift_mm_per_s": 0.26}, "structure": {"cell": {"a": 4.792, "c": 11.281}, "sites": [["Ba", "2g", 0, 0.5, 0.2531], ["Ag", "1a", 0, 0, 0], ["Ag", "1b", 0.5, 0.5, 0], ["Ag", "2g", 0, 0.5, 0.6225], ["Sb", "1c", 0.5, 0.5, 0.5], ["Sb", "2g", 0, 0.5, 0.8652], ["As", "1d", 0, 0, 0.5]], "relaxed_in": "r²SCAN+rVV10", "starting_structure": "a calculated one from the Alexandria database"}, "ground_state": {"method": "r²SCAN+rVV10", "program": "dft", "energy_above_hull_meV_per_atom": 23, "magnetic_order": "none"}, "notes_on_the_results": {"notes": ["At Sb2, a coarser mesh of k-points changes the quadrupole coupling by 0.11 mm/s.", "By Löwdin's projections, Sb1's valence shell holds 1.70 s and 3.57 p electrons, of which the p orbital along the axis of Vzz holds 1.38 electrons, and the two across it 1.09 each on average; Sb2's valence shell holds 1.61 s and 3.99 p electrons, of which the p orbital along the axis of Vzz holds 1.32 electrons, and the two across it 1.33 each on average. These counts move charge from anions to cations, so they compare only between sites with like neighbours, and to about 0.03 electron. In our tests such counts followed large changes of a gradient, but not always those of about 10%. In a few test crystals an s electron was worth about −19 mm/s of shift, and a p electron +1."]}, "run_times": {"this_property": ["r²SCAN+rVV10 single point with electric field gradients, 2 runs (10 atoms): 19 s (1,440 k-points) and 40 s (726 k-points) on 16 vCPUs.", "r²SCAN+rVV10 single point (10 atoms, 384 k-points): 97 s on 4 vCPUs (Intel Xeon).", "Together these used 22 vCPU-minutes."]}}